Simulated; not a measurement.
{"reaction": "[Ca(C₂H₃O₂)(H₂O)₆]⁺ ⇌ [Ca(C₂H₃O₂)(OH)(H₂O)₄] + H₂O + H⁺", "what": "Loss of a proton from Ca(II) with 1 × acetate, at a net charge of +1", "ligand": {"name": "acetate", "as_a_neutral_molecule": "C₂H₄O₂", "SMILES_without_its_movable_protons,_and_with_its_donors_numbered": "[O-:1]C(C)=[O:2]"}, "about": "An equilibrium in water at 25 °C and infinite dilution, of the sort that decides what wet etches, cleans and polishes dissolve and keep in solution. A complex here has one central atom, and is given in its lowest form found, with whatever number of bound waters that has. Ions and ligands are crossed to fill series, so many of these species would really precipitate, polymerise or react further, or form too slowly to be seen, and none of that is considered.", "series": ["Loss of a proton from M(II) with 1 × acetate, at a net charge of +1", "Loss of a proton from Ca(II) with 1 × L, at a net charge of +1", "Loss of a proton from Ca(II) with n × acetate, at a net charge of +2 − n", "Loss of a proton from Ca(II) with 1 × acetate, at a net charge of q"], "method": {"solvent": "There are two models of the water, both inside a continuum. The fuller one gives each solute 12 explicit outer waters, beyond any that are bound to its centre. The other has no outer waters. The continuum has no hydrogen bonds, and hydrates small or highly charged ions too weakly, so without outer waters a reaction that neutralises charge is often too favourable by many powers of ten.", "structures": "The learned potential OrbMol-v2, with a cheap continuum and corrections from DFT, searched the number of bound waters, the donors, the protons' places, the shape and the conformation. The lowest forms were then relaxed in B3LYP-D4 by PySCF, in C-PCM water with SMD's radii, with def2-SVP on H to F, def2-TZVP on heavier atoms (less the main groups' f functions), and diffuse functions on N, chalcogens and halogens. They were ranked by their free energy in ωB97M-V, the main method, less 8 kJ/mol for each bound water, which is our estimate of its gain from outer waters. The lowest was given outer waters, as were any close second and any likely form with one or two more bound waters, which may last only among outer ones. The lowest of those was then taken, by that method and the potential's vibrations, or by DFT's own where those were in doubt. It's used in every method. The model with no outer waters uses the form from which that cluster was begun, which needn't be its own lowest. Except under its clusters, a species is described below as it is with no outer waters.", "outer_waters": "The learned potential searched about 250 arrangements of the outer waters on that form, and B3LYP-D4 relaxed the whole of the likeliest cluster in which the solute keeps its protons and ligands. Its vibrations are from one-sided differences of DFT's forces, less the potential's estimate of their anharmonic error. A solute X has the chemical potential of X(H₂O)₁₂, less that of (H₂O)₁₂ at a twelfth of the liquid's concentration. One minimum so stands for the liquid's many arrangements. Bound waters may come off as it relaxes, which leaves more than 12 outer ones, and those further ones are subtracted at water's own chemical potential. The solute's conformation isn't searched again among the waters, so it may keep an inner hydrogen bond that they would really open. A free ligand, or an ion with only water's ligands, usually has the mean of two or three independent searches. Any CCSD(T) value with outer waters is ωB97M-V's, plus what CCSD(T) changes in the reaction without them, in which each proton is for this counted as H₃O⁺ less H₂O. There is none if a species has another form among the waters.", "free_energies": "All methods share the terms for nuclear motion: a rigid rotor with B3LYP-D4's unscaled harmonic vibrations, from differences of its forces, with Grimme's free-rotor entropy for modes under about 100 cm⁻¹. Small imaginary wavenumbers, which waters' nearly free turns often give, count as real. The terms include the spin's multiplicity and the symmetry number, which for a complex and its clusters is that of its donors on the nearest ideal polyhedron, halved if it's chiral and its ligand isn't. A linear complex has the whole molecule's, if that is larger. Other forms, conformers and orbital degeneracy aren't counted. Solutes are at 1 mol/L, and water is the pure liquid.", "energies": "Final energies are single points by PySCF, in the def2-TZVPD basis with density fitting, in SMD's continuum of water at 25 °C, with SMD18's radii for Br and I and at least 2 Å for each metal. Elements past Kr have def2's scalar-relativistic core potentials, and there is no other relativity, no spin–orbit coupling and no counterpoise correction. The second continuum is C-PCM, with 1.2 times the van der Waals radii (1.32 Å for H, and at least 2.4 Å for metals) and no surface tensions. The values in a vacuum are on the same structures. There most ions with two or more negative charges don't bind their last electrons, which only the basis holds in.", "water": "With outer waters, a water molecule's chemical potential is the step from (H₂O)₁₂ to (H₂O)₁₃, by the means of about 16 searches of each. Without them, it's that of one molecule in the continuum, at 55.34 mol/L.", "protons": "With outer waters, the proton's chemical potential is calculated, as the step from (H₂O)₁₂ to H⁺(H₂O)₁₂. Without them it isn't calculated: its hydration free energy is −1112.5 kJ/mol, which Tissandier and colleagues derived from measurements (as given by Kelly, Cramer and Truhlar, J. Phys. Chem. B 111, 408).", "properties": "Charges, spins and Wiberg's bond orders are of ωB97M-V's orbitals in SMD, in intrinsic atomic orbitals that are built on the free atoms' Hartree–Fock orbitals. The frontier levels are that calculation's too, where the lowest empty one is often a diffuse state, and the dipole is about the centre of mass.", "tests": "Of 464 species that were searched again with twice the starts, 13 came out over 14 kJ/mol lower with outer waters, which is 2.5 powers of ten in a constant, and 13 as much higher. The largest fall was 25 kJ/mol. Of 925 searches of outer waters on ions that had several, 1 ended over 25 kJ/mol above their middle one, or the lower of two. Such a stray is left out, but wouldn't be noticed in a complex with a ligand, which nearly always has only one. In 189 reactions with no outer waters, ωB97M-V/def2-QZVPPD was 2.9 kJ/mol from the main method on average (4.2% of their free energies' mean size). In 189 reactions with no outer waters, ωB97M-V by Psi4 was 0.9 kJ/mol from the main method on average (1.3% of their free energies' mean size).", "runs": "The runs below include those on rival forms, whose warnings needn't apply to the forms that are used."}, "results": [{"model": "with 12 outer waters", "equation": "[Ca(C₂H₃O₂)(H₂O)₆]⁺ ⇌ [Ca(C₂H₃O₂)(OH)(H₂O)₄] + H₂O + H⁺", "known_error": "Against 183 pKa values of complexes and oxoacids that were measured, or follow from measured constants, ωB97M-V's values with 12 outer waters were 1.6 powers of ten off on average (26% of their mean size), with a mean error of −0.3. The other methods' average misses were: PBE0-D3(BJ) 2.2, r²SCAN-D4 2.6, CCSD(T) 2.1 (on 81). Between like-charged cases that differ only in the ion or the ligand, the 1548 changes were off by 55% of their measured mean size, and 90% of the 1221 of a power of ten or more had the right sign. Within one oxidation state, the 563 changes were off by 80% of their measured mean size, and 85% of the 362 of a power of ten or more had the right sign. The check of ωB97M-V, whose marks were 2 powers of ten, 50% and 85%, was missed. For the 50 with this case's charges, the mean error was −0.1, with a standard deviation of 2.5. For the 6 with this ion, the mean error was −1.4, with a standard deviation of 2.6. Too few have this ligand to give an error for those.", "scatter": "Independent searches of one solute's outer waters scatter by about 6 kJ/mol, which here is a standard deviation of about 1.4 in the value.", "pKa": {"ωB97M-V": 13.4, "PBE0-D3(BJ)": 9.5, "r²SCAN-D4": 9.9}, "agreement": "The 3 methods agree in sign, and span 3.9, or 29% of ωB97M-V's value. They share the structures and the model of the water, whose errors aren't in that spread."}, {"model": "with no outer waters", "equation": "[Ca(C₂H₃O₂)(H₂O)₆]⁺ ⇌ [Ca(C₂H₃O₂)(OH)(H₂O)₄] + H₂O + H⁺", "known_error": "Against 184 pKa values of complexes and oxoacids that were measured, or follow from measured constants, ωB97M-V's values with no outer waters were 3.7 powers of ten off on average (61% of their mean size), with a mean error of −1.6. The other methods' average misses were: PBE0-D3(BJ) 3.7, r²SCAN-D4 3.6, LC-ωPBE-D3(BJ) 3.8, CCSD(T) 4.3 (on 98). Between like-charged cases that differ only in the ion or the ligand, the 1583 changes were off by 91% of their measured mean size, and 87% of the 1256 of a power of ten or more had the right sign. Within one oxidation state, the 564 changes were off by 118% of their measured mean size, and 85% of the 363 of a power of ten or more had the right sign. The check of ωB97M-V, whose marks were 2 powers of ten, 50% and 85%, was missed. For the 50 with this case's charges, the mean error was −2.6, with a standard deviation of 3.1. For the 6 with this ion, the mean error was −0.5, with a standard deviation of 2.7. Too few have this ligand to give an error for those.", "pKa": {"ωB97M-V": 15.4, "PBE0-D3(BJ)": 16.5, "r²SCAN-D4": 16.0, "LC-ωPBE-D3(BJ)": 17.2}, "agreement": "The 4 methods agree in sign, and span 1.8, or 12% of ωB97M-V's value. They share the structures and the model of the water, whose errors aren't in that spread.", "in_another_continuum": {"ωB97M-V in C-PCM": 14.3}}], "free_energy's_parts_kJ_per_mol": {"ωB97M-V energy in a vacuum": 1082.3, "ωB97M-V SMD solvation": 189.9, "the protons' cited hydration": -1112.5, "B3LYP-D4 nuclear motion, with spin and symmetry": -71.9, "total with no outer waters": 87.8, "ωB97M-V change to the model with outer waters": -11.3, "total with 12 outer waters": 76.4}, "species": [{"species": "[Ca(C₂H₃O₂)(H₂O)₆]⁺", "spin": "singlet", "coordination_number": 8, "shape": "dodecahedral", "bonds_to_the_centre": [{"donor": "carboxyl O of C₂H₃O₂", "B3LYP-D4_lengths_Å": [2.441, 2.5], "ωB97M-V_bond_orders": [0.07, 0.06]}, {"donor": "H₂O", "B3LYP-D4_lengths_Å": [2.431, 2.461, 2.462, 2.475, 2.493, 2.505], "ωB97M-V_bond_orders": [0.06, 0.06, 0.06, 0.05, 0.05, 0.05]}], "ωB97M-V_charges_e": {"Ca": 1.74, "C₂H₃O₂": -0.92, "H₂O, on average": 0.03}, "most_positive_proton": {"on": "O", "ωB97M-V_charge_e": 0.426, "B3LYP-D4_bond_length_Å": 0.969}, "ωB97M-V_levels_eV": {"highest filled": -10.126, "lowest empty": 0.39}, "ωB97M-V_dipole_D": 15.82, "ωB97M-V_SMD_solvation_energy_kJ_per_mol": -371.9, "B3LYP-D4_zero_point_energy_kJ_per_mol": 500.8, "symmetry_number": 1, "searched": {"relaxations by the learned potential": 528, "constitutions ranked by DFT": 63, "forms that DFT began to relax": 11}, "other_forms": [{"form": "[Ca(C₂H₃O₂)(H₂O)₇]⁺", "spin": "singlet", "shape": "square antiprismatic", "donors": {"carboxyl O of C₂H₃O₂": 1, "H₂O": 7}, "free_energy_above_it_with_no_outer_waters_kJ_per_mol": {"ωB97M-V": 7.1, "PBE0-D3(BJ)": 4.0, "r²SCAN-D4": 2.4, "LC-ωPBE-D3(BJ)": 9.9}}, {"form": "[Ca(C₂H₃O₂)(H₂O)₅]⁺", "spin": "singlet", "shape": "pentagonal bipyramidal", "donors": {"carboxyl O of C₂H₃O₂": 2, "H₂O": 5}, "free_energy_above_it_with_no_outer_waters_kJ_per_mol": {"ωB97M-V": -3.3, "PBE0-D3(BJ)": -7.5, "r²SCAN-D4": -1.4, "LC-ωPBE-D3(BJ)": -8.8}}], "B3LYP-D4_harmonic_wavenumbers_cm⁻¹": "30 33 36 43 47 57 66 76 86 90 101 106 112 120 123 128 141 145 151 154 158 166 178 188 189 195 210 232 241 248 260 270 281 284 364 374 384 397 401 422 470 613 674 944 1015 1045 1344 1401 1423 1472 1538 1567 1575 1577 1577 1581 1586 3039 3122 3157 3768 3768 3770 3771 3771 3772 3845 3845 3850 3850 3851 3852", "B3LYP-D4_atoms_Å": "Ca 0.000 0.000 0.000; O -1.703 0.440 -1.692; C -2.492 -0.465 -1.270; C -3.843 -0.631 -1.930; O -2.173 -1.202 -0.289; H -3.781 -0.425 -3.008; H -4.253 -1.635 -1.756; H -4.534 0.106 -1.487; O -1.415 1.059 1.715; O 0.710 -2.116 -1.037; O -0.004 -1.601 1.911; O 2.029 0.426 1.269; O 1.586 0.485 -1.837; O 0.216 2.478 -0.301; H -1.684 0.562 2.502; H 2.364 -0.042 -2.073; H 0.549 3.017 0.433; H 0.516 -2.954 -0.591; H 0.774 -2.161 2.058; H 2.092 0.341 2.233; H -0.570 2.951 -0.617; H 2.678 1.106 1.028; H -1.238 1.958 2.029; H 1.871 1.409 -1.903; H 1.575 -2.247 -1.455; H -0.757 -2.211 1.941", "forms_compared_with_outer_waters": {"about": "Each is from its own search, and as DFT left it. Their free energies are by ωB97M-V and the learned potential's vibrations, and are unsure by about 10 kJ/mol. ", "forms": [{"form": "[Ca(C₂H₃O₂)(H₂O)₆]⁺", "spin": "singlet", "shape": "dodecahedral", "donors": {"carboxyl O of C₂H₃O₂": 2, "H₂O": 6}, "free_energy_kJ_per_mol": 0}, {"form": "[Ca(C₂H₃O₂)(H₂O)₇]⁺", "spin": "singlet", "shape": "square antiprismatic", "donors": {"carboxyl O of C₂H₃O₂": 1, "H₂O": 7}, "free_energy_kJ_per_mol": 14}]}, "its_clusters_with_outer_waters": [{"hydrogen_bonds_given_to_the_outer_waters": 10, "hydrogen_bonds_taken_from_them": 4, "ωB97M-V_charge_on_them_e": 0.32, "B3LYP-D4_bonds_to_the_centre_Å": {"carboxyl O of C₂H₃O₂": [2.482, 2.534], "H₂O": [2.444, 2.453, 2.487, 2.499, 2.525, 2.528]}, "ωB97M-V_chemical_potential_less_that_with_no_outer_waters_kJ_per_mol": -6.9}], "the_first_cluster's_B3LYP-D4_atoms_Å": "Ca 0.000 0.000 0.000; O -1.685 0.742 -1.664; C -2.462 -0.253 -1.491; C -3.777 -0.303 -2.229; O -2.134 -1.176 -0.693; H -4.437 0.483 -1.826; H -3.619 -0.082 -3.295; H -4.265 -1.278 -2.113; O -1.593 0.874 1.634; O 0.744 -1.977 -1.247; O -0.177 -1.811 1.750; O 2.063 0.269 1.362; O 1.639 0.675 -1.762; O 0.538 2.470 0.052; H -1.492 0.529 2.545; H 2.432 0.101 -1.828; H 0.733 2.801 0.956; H 0.547 -2.891 -0.938; H 0.586 -2.431 1.838; H 1.896 0.489 2.316; H -0.119 3.113 -0.296; H 2.556 1.031 1.019; H -1.743 1.843 1.736; H 1.942 1.541 -1.446; H 1.685 -1.979 -1.515; H -0.934 -2.395 1.521; O -0.818 -0.419 3.982; H -0.589 -1.089 3.292; H -1.286 -0.888 4.711; O -2.217 -3.416 0.718; H -3.045 -3.713 1.121; H -2.441 -2.660 0.122; O 0.829 3.383 2.687; H 1.427 4.093 2.963; H 1.079 2.590 3.221; O -1.878 3.616 1.978; H -0.957 3.662 2.316; H -1.807 3.926 1.049; O 0.187 -4.513 -0.231; H 0.794 -4.358 0.524; H -0.701 -4.283 0.116; O -2.157 -1.621 6.080; H -3.047 -1.913 5.829; H -1.731 -2.419 6.431; O 1.430 1.000 3.890; H 0.610 0.470 4.087; H 2.034 0.868 4.635; O 3.748 -1.831 0.964; H 3.196 -1.040 1.193; H 4.588 -1.716 1.434; O -2.525 3.001 -2.797; H -2.045 3.133 -3.627; H -2.225 2.112 -2.456; O -1.417 4.313 -0.707; H -1.850 3.930 -1.516; H -1.128 5.204 -0.953; O 3.448 -1.425 -1.725; H 3.744 -1.622 -0.804; H 4.119 -1.793 -2.319; O 1.894 -3.637 1.820; H 2.668 -3.082 1.554; H 2.139 -4.063 2.654"}, {"species": "[Ca(C₂H₃O₂)(OH)(H₂O)₄]", "spin": "singlet", "coordination_number": 7, "shape": "distorted capped octahedral", "opposite_each_other": ["H₂O and H₂O", "H₂O and carboxyl O of C₂H₃O₂"], "bonds_to_the_centre": [{"donor": "carboxyl O of C₂H₃O₂", "B3LYP-D4_lengths_Å": [2.435, 2.441], "ωB97M-V_bond_orders": [0.07, 0.07]}, {"donor": "OH", "B3LYP-D4_lengths_Å": [2.302], "ωB97M-V_bond_orders": [0.07]}, {"donor": "H₂O", "B3LYP-D4_lengths_Å": [2.396, 2.401, 2.544, 2.557], "ωB97M-V_bond_orders": [0.07, 0.06, 0.04, 0.04]}], "ωB97M-V_charges_e": {"Ca": 1.76, "C₂H₃O₂": -0.91, "H₂O, on average": -0.02, "OH": -0.77}, "most_positive_proton": {"on": "O", "ωB97M-V_charge_e": 0.43, "B3LYP-D4_bond_length_Å": 0.97}, "ωB97M-V_levels_eV": {"highest filled": -10.154, "lowest empty": 0.507}, "ωB97M-V_dipole_D": 11.05, "ωB97M-V_SMD_solvation_energy_kJ_per_mol": -151.3, "B3LYP-D4_zero_point_energy_kJ_per_mol": 409.1, "symmetry_number": 0.5, "searched": {"relaxations by the learned potential": 176, "constitutions ranked by DFT": 20, "forms that DFT began to relax": 9}, "other_forms": [{"form": "[Ca(C₂H₃O₂)(OH)(H₂O)₅]", "spin": "singlet", "shape": "capped trigonal prismatic", "donors": {"carboxyl O of C₂H₃O₂": 1, "OH": 1, "H₂O": 5}, "free_energy_above_it_with_no_outer_waters_kJ_per_mol": {"ωB97M-V": 7.4, "PBE0-D3(BJ)": 2.5, "r²SCAN-D4": 1.4, "LC-ωPBE-D3(BJ)": 8.3}}, {"form": "[Ca(C₂H₃O₂)(OH)(H₂O)₃]", "spin": "singlet", "shape": "octahedral", "donors": {"carboxyl O of C₂H₃O₂": 2, "H₂O": 3, "OH": 1}, "free_energy_above_it_with_no_outer_waters_kJ_per_mol": {"ωB97M-V": -4.6, "PBE0-D3(BJ)": -2.2, "r²SCAN-D4": 2.3, "LC-ωPBE-D3(BJ)": -7.2}}], "B3LYP-D4_harmonic_wavenumbers_cm⁻¹": "17i 13 36 44 52 58 80 90 95 98 106 116 128 134 153 166 180 187 196 229 234 257 276 284 320 348 374 381 385 438 457 470 612 677 836 923 946 1015 1045 1345 1399 1422 1474 1530 1566 1572 1577 1579 3040 3124 3160 3190 3233 3768 3772 3817 3819 3846 3852 3855", "B3LYP-D4_atoms_Å": "Ca 0.000 0.000 0.000; O -0.981 -1.391 1.741; C -1.658 -2.069 0.906; C -2.586 -3.155 1.401; O -1.587 -1.824 -0.338; H -2.670 -3.966 0.664; H -2.256 -3.549 2.371; H -3.589 -2.713 1.532; O 1.850 1.695 -0.493; O -0.038 1.501 1.874; O 0.733 -0.773 -2.311; O 2.130 -0.866 -0.113; O -1.650 1.421 -1.000; H 2.704 -1.466 0.377; H -0.637 1.418 2.632; H 1.056 -0.126 -2.956; H 2.331 0.826 -0.386; H -1.623 2.390 -1.008; H 0.256 2.425 1.870; H -2.186 1.171 -1.769; H 1.515 -0.989 -1.731; H 2.012 1.973 -1.407", "forms_compared_with_outer_waters": {"about": "Each is from its own search, and as DFT left it. Their free energies are by ωB97M-V and the learned potential's vibrations, and are unsure by about 10 kJ/mol. ", "forms": [{"form": "[Ca(C₂H₃O₂)(OH)(H₂O)₄]", "spin": "singlet", "shape": "capped octahedral", "donors": {"carboxyl O of C₂H₃O₂": 2, "H₂O": 4, "OH": 1}, "free_energy_kJ_per_mol": 0}, {"form": "[Ca(C₂H₃O₂)(OH)(H₂O)₄]", "spin": "singlet", "shape": "octahedral", "donors": {"carboxyl O of C₂H₃O₂": 1, "OH": 1, "H₂O": 4}, "free_energy_kJ_per_mol": 0}, {"form": "[Ca(C₂H₃O₂)(OH)(H₂O)₅]", "spin": "singlet", "shape": "capped trigonal prismatic", "donors": {"carboxyl O of C₂H₃O₂": 1, "OH": 1, "H₂O": 5}, "free_energy_kJ_per_mol": 26}]}, "its_clusters_with_outer_waters": [{"hydrogen_bonds_given_to_the_outer_waters": 8, "hydrogen_bonds_taken_from_them": 7, "ωB97M-V_charge_on_them_e": -0.1, "B3LYP-D4_bonds_to_the_centre_Å": {"carboxyl O of C₂H₃O₂": [2.472, 2.554], "OH": [2.324], "H₂O": [2.431, 2.436, 2.456, 2.496]}, "ωB97M-V_chemical_potential_less_that_with_no_outer_waters_kJ_per_mol": -34.3}], "the_first_cluster's_B3LYP-D4_atoms_Å": "Ca 0.000 0.000 0.000; O -1.113 -1.625 1.626; C -2.157 -1.682 0.912; C -3.401 -2.369 1.420; O -2.175 -1.148 -0.244; H -3.681 -3.175 0.725; H -3.254 -2.781 2.426; H -4.232 -1.646 1.432; O 1.783 1.664 -0.286; O -0.277 1.376 1.985; O 0.197 -0.581 -2.358; O 1.849 -1.384 0.258; O -1.327 1.876 -0.974; H 1.765 -2.220 0.738; H -0.745 0.972 2.756; H 0.090 0.181 -2.965; H 2.608 1.292 0.104; H -1.315 2.659 -0.374; H -0.655 2.268 1.822; H -2.275 1.611 -1.057; H 1.090 -0.958 -2.527; H 2.014 1.938 -1.211; O 2.330 2.498 -2.816; H 2.944 1.783 -3.121; H 1.447 2.309 -3.209; O 2.735 -1.618 -2.145; H 2.441 -1.608 -1.160; H 2.948 -2.537 -2.366; O -3.845 0.783 -1.080; H -4.179 0.602 -1.971; H -3.383 -0.048 -0.800; O -0.266 1.928 -3.473; H -0.856 2.263 -4.164; H -0.732 2.060 -2.609; O 4.042 0.445 -3.354; H 3.609 -0.337 -2.926; H 4.160 0.194 -4.282; O 1.349 -0.437 5.001; H 1.759 0.227 4.387; H 1.480 -0.075 5.890; O 2.257 1.392 3.185; H 1.397 1.473 2.714; H 2.859 0.986 2.521; O -1.018 3.825 0.936; H -0.101 4.182 0.784; H -1.577 4.574 1.188; O 3.655 0.219 1.102; H 4.551 -0.044 0.850; H 3.016 -0.526 0.800; O 1.587 4.313 0.525; H 1.859 4.725 -0.327; H 1.699 3.349 0.349; O -1.246 -0.219 3.997; H -0.366 -0.335 4.428; H -1.255 -0.881 3.270; O 2.408 5.132 -2.023; H 2.489 4.213 -2.374; H 3.306 5.494 -2.054"}], "run_times": ["a search by a learned potential (OrbMol-v2, with a cheap continuum), with single points by B3LYP-D4 in C-PCM water in PySCF, 2 runs (3 to 29 atoms): 18 to 525 s each on 8 vCPUs (AMD EPYC, Intel Xeon).", "relaxation of the likeliest forms by B3LYP-D4 in C-PCM water, in PySCF, 4 runs (23 to 29 atoms): 178 to 1,472 s each on 8 vCPUs (AMD EPYC, Intel Xeon).", "a search by a learned potential (OrbMol-v2, with a cheap continuum), with single points and forces by B3LYP-D4 in C-PCM water in PySCF, 3 runs (28 to 32 atoms): 819 to 1,096 s each on 8 vCPUs (AMD EPYC, Intel Xeon).", "relaxation of the likeliest forms by B3LYP-D4 in C-PCM water, in PySCF (32 atoms): 157 s on 16 vCPUs (AMD EPYC).", "relaxation of the likeliest forms by B3LYP-D4 in C-PCM water, in PySCF (3 atoms): 17 s on 4 vCPUs (AMD EPYC).", "vibrations by B3LYP-D4 in C-PCM water, in PySCF (3 atoms): 5 s on 4 vCPUs (AMD EPYC).", "def2-TZVPD single points in PySCF, in four functionals in SMD water, and in ωB97M-V also in C-PCM and a vacuum, 10 runs (3 to 29 atoms): 11 to 1,039 s each on 4 vCPUs (AMD EPYC, Intel Xeon).", "vibrations by B3LYP-D4 in C-PCM water, in PySCF, 7 runs (19 to 29 atoms): 377 to 1,292 s each on 16 vCPUs (AMD EPYC, Intel Xeon).", "a search of outer waters by a learned potential (OrbMol-v2, with a cheap continuum), 5 runs (58 to 65 atoms): 699 to 1,311 s each on 32 vCPUs (AMD EPYC, Intel Xeon).", "relaxation with outer waters by B3LYP-D4 in C-PCM water, in PySCF, 2 runs (64 to 65 atoms): 973 to 980 s each on 32 vCPUs (AMD EPYC, Intel Xeon).", "def2-TZVPD single points in PySCF, in three functionals in SMD water, 5 runs (58 to 65 atoms): 712 to 1,539 s each on 32 vCPUs (AMD EPYC, Intel Xeon).", "relaxation with outer waters by B3LYP-D4 in C-PCM water, in PySCF, 3 runs (58 to 62 atoms): 689 to 1,037 s each on 16 vCPUs (AMD EPYC, Intel Xeon).", "vibrations with outer waters by B3LYP-D4 in C-PCM water, in PySCF, 6 runs (58 to 62 atoms): 1,493 to 2,348 s each on 32 vCPUs (AMD EPYC, Intel Xeon).", "a search for forms with more bound waters by a learned potential (OrbMol-v2, with a cheap continuum), with single points by B3LYP-D4 in C-PCM water in PySCF (28 atoms): 114 s on 8 vCPUs (AMD EPYC)."]}